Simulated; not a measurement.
{"formula": "Tl4La3YS8", "space_group": "R-3m", "property": "electric field gradients and quadrupole couplings", "method": {"name": "r²SCAN+rVV10", "program": "dft", "known_error": "In our tests on 74 crystals, 83 quadrupole couplings of various elements lay typically 10% from the measured ones, and within 25% four times in five, though small ones can be far off."}, "notes": ["The gradients are for atoms at rest. Vzz is the tensor's principal value of largest size. A coupling is the size of eQVzz/h, for the isotope's tabulated quadrupole moment Q (Stone, IAEA, INDC(NDS)-0833, 2021). A site's number counts its element's sites in the structure's order.", "Spin–orbit coupling is left out, which can move the gradients at and beside Tl. In our tests it moved some heavy elements' by next to nothing, and Bi's in Bi₂Se₃ by over half.", "We haven't compared a gradient at Tl1 and Tl2 with measurement, so the known error doesn't cover it.", "The remaining notes are on the crystal's structure and ground state.", "The gap in r²SCAN+rVV10 is typically 20 to 30% too narrow, by our tests."], "caution": "Some of these results are doubtful; see the notes after them.", "values": {"sites": {"Tl1": {"Vzz_1e21_V_per_m2": -5.16, "asymmetry": 0.0}, "Tl2": {"Vzz_1e21_V_per_m2": -6.2, "asymmetry": 0.02}, "La": {"Vzz_1e21_V_per_m2": 6.04, "asymmetry": 0.25, "Vzz_axis": "at 70° to its shortest bond (to S)", "isotope": "139La", "quadrupole_coupling_size_MHz": 30.1, "highest_NQR_line_MHz": 6.41}, "Y": {"Vzz_1e21_V_per_m2": 1.73, "asymmetry": 0.0}, "S1": {"Vzz_1e21_V_per_m2": 1.59, "asymmetry": 0.0, "isotope": "33S", "quadrupole_coupling_size_MHz": 2.67, "highest_NQR_line_MHz": 1.33}, "S2": {"Vzz_1e21_V_per_m2": 1.4, "asymmetry": 0.86, "isotope": "33S", "quadrupole_coupling_size_MHz": 2.35, "highest_NQR_line_MHz": 1.31}}}, "structure": {"cell": {"a": 8.378, "c": 22.166}, "sites": [["Tl", "3a", 0, 0, 0], ["Tl", "9e", 0.5, 0, 0], ["La", "9d", 0.5, 0, 0.5], ["Y", "3b", 0, 0, 0.5], ["S", "6c", 0, 0, 0.2366], ["S", "18h", 0.1608, 0.8392, 0.5683]], "relaxed_in": "r²SCAN+rVV10", "starting_structure": "a calculated one from the Alexandria database"}, "ground_state": {"method": "r²SCAN+rVV10", "program": "dft", "energy_above_hull_meV_per_atom": 17, "magnetic_order": "none"}, "notes_on_the_results": {"notes": ["Where the asymmetry is near 1, Vzz's sign and axis say little."]}, "run_times": {"this_property": ["r²SCAN+rVV10 single point with electric field gradients (16 atoms, 108 k-points): 30 s on 4 vCPUs (Intel Xeon)."]}}